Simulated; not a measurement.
{"formula": "SrY2AgAu2In3", "space_group": "Amm2", "property": "relaxed structure and formation energy", "method": {"name": "r²SCAN", "program": "our DFT code", "known_error": "On alloys and other crystals with few anions or none in our tests, it missed measured formation enthalpies by 0.05 eV per atom and volumes by 1.5% on average. Its competing phases and elements may have used any of our builds. Put on one zero, their energies agreed within 0.13 meV per atom in nine of ten, but about one magnetic run in fifty ended in another state."}, "notes": ["A learned potential took the relaxation's first steps, and DFT finished it. No distortion of lower symmetry was looked for, except any that an order of spins or orbitals brings, so the crystal may be unstable against one.", "The values with spin–orbit coupling rest on a further run, with no atom moved. All the others leave it out. In our tests on six compounds, our DFT code and VASP differed by 0.01 eV per atom on average in the coupling's effect on the formation energy.", "The hull is built from a list of measured and predicted phases of these elements, in the same method. Most of those were relaxed by a learned potential and then loosely by DFT, which in a few left the potential's cell as it was.", "In our tests the cohesive energies of 22 transition metals missed by 0.4 eV per atom on average, and a compound carries its elements' errors in proportion.", "The states at the Fermi level are averaged over about 0.1 eV.", "A label such as In1 counts that element's sites, in the structure's order.", "Our list of phases has no other structure of this formula, so none was compared."], "structure": {"cell": {"a": 3.885, "b": 13.881, "c": 7.962}, "sites": [["Sr", "2a", 0, 0, 0], ["Y", "4d", 0, 0.2032, 0.3885], ["Ag", "2a", 0, 0, 0.5886], ["Au", "4e", 0.5, 0.1742, 0.0952], ["In", "2b", 0.5, 0, 0.3341], ["In", "4e", 0.5, 0.1318, 0.7215]], "relaxed_in": "r²SCAN", "before_relaxation": {"source": "a calculated one from the Open Quantum Materials Database", "space_group": "Amm2", "cell": {"a": 3.99, "b": 13.854, "c": 7.92}, "sites": [["Sr", "2a", 0, 0, 0], ["Y", "4d", 0, 0.2036, 0.3901], ["Ag", "2a", 0, 0, 0.5883], ["Au", "4e", 0.5, 0.1728, 0.0966], ["In", "2b", 0.5, 0, 0.3365], ["In", "4e", 0.5, 0.1318, 0.7212]]}}, "values": {"formation_energy_eV_per_atom": -0.697, "energy_above_hull_meV_per_atom": 34, "cohesive_energy_eV_per_atom": 3.69, "band_gap_eV": 0.0, "states_at_fermi_level_per_eV_per_atom": 0.4, "unenhanced_sommerfeld_coefficient_mJ_per_K2_per_mol_of_atoms": 0.94, "density_g_per_cm3": 8.6, "volume_Å3_per_atom": 23.85, "magnetic_order": "none", "formation_energy_with_spin_orbit_eV_per_atom": -0.712, "band_gap_with_spin_orbit_eV": 0.0, "states_at_fermi_level_with_spin_orbit_per_eV_per_atom": 0.41, "dimensions_of_bonding": 3, "is_polar": true, "nearest_neighbours_Å": {"Ag–In": 2.81, "Au–In": 2.87, "Y–Au": 3.06, "Sr–Au": 3.19}, "neighbours": {"Sr": "4 Au at 3.19 Å, 1 Ag at 3.28 Å and 6 In (2 at 3.29 and 4 at 3.47 Å)", "Y": "4 Au at 3.06 Å, 1 Ag at 3.24 Å and 6 In (2 at 3.28, 2 at 3.43 and 2 at 3.45 Å)", "Ag": "6 In (2 at 2.81 and 4 at 2.87 Å), 2 Y at 3.24 Å and 1 Sr at 3.28 Å", "Au": "3 In (1 at 2.87, 1 at 3.03 and 1 at 3.08 Å), 4 Y at 3.06 Å and 2 Sr at 3.19 Å", "In1": "2 Ag at 2.81 Å, 2 Au at 3.08 Å, 2 Sr at 3.29 Å and 4 Y at 3.45 Å", "In2": "2 Ag at 2.87 Å, 2 Au at 2.87 and 3.03 Å, 4 Y (2 at 3.28 and 2 at 3.43 Å) and 2 Sr at 3.47 Å"}, "shortest_distances_of_other_pairs_Å": {"In–In": 3.59, "Sr–Sr": 3.88, "Y–Y": 3.88, "Ag–Ag": 3.88, "Au–Au": 3.88}, "lowest_mixture_of_other_formulas": [{"formula": "YAuIn", "space_group": "P-62m", "share_of_atoms": 0.667, "formation_energy_eV_per_atom": -0.868, "structure_is_from": "the Materials Project"}, {"formula": "SrAgIn", "space_group": "Imm2", "share_of_atoms": 0.333, "formation_energy_eV_per_atom": -0.459, "structure_is_from": "OQMD"}], "energy_above_that_mixture_meV_per_atom": 34}, "notes_on_the_results": {"notes": ["The formation energy is relative to fcc Sr (ferromagnetic in r²SCAN, unlike the real metal; the moments lower that metal by about 8 meV per Sr atom), hcp Y (ferromagnetic in r²SCAN, unlike the real metal; the moments lower that metal by about 40 meV per Y atom), fcc Ag, fcc Au and tetragonal In.", "No lower state came from starting with parallel or opposed spins."]}, "run_times": {"relaxation_and_ground_state": ["The learned potential PET-MAD, first guess at the structure, which DFT may not use (9 atoms): 13 s on 4 vCPUs (AMD EPYC).", "Our DFT code, r²SCAN single point, 7 runs (9 atoms): from 17 s (168 k-points, light settings) to 40 s (420 k-points) on 4 vCPUs (AMD EPYC), summing to 3.1 min.", "Our DFT code, r²SCAN single point, 5 runs (spin-polarised, light settings): from 11 s (9 atoms, 168 k-points) to 22 s (18 atoms, 84 k-points) on 16 vCPUs (AMD EPYC), summing to 95 s.", "Our DFT code, r²SCAN relaxation (9 atoms, 168 k-points, 5 steps): 8 s on 16 vCPUs (AMD EPYC).", "Our DFT code, r²SCAN single point with band energies (9 atoms, 210 k-points, bands at 197 k-points): 21 s on 16 vCPUs (AMD EPYC).", "Our DFT code, r²SCAN single point with density of states (9 atoms, 96 k-points, 768-point k-mesh for the density of states): 18 s on 16 vCPUs (AMD EPYC).", "Our DFT code, r²SCAN+SOC single point with density of states (9 atoms, 96 k-points, 768-point k-mesh for the density of states): 44 s on 16 vCPUs (AMD EPYC).", "Together these used 63 vCPU-minutes."]}}